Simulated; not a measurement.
{"film": "amorphous InGaZnO₄", "defect": "an oxygen vacancy", "method": "Plane-wave PAW DFT in VASP 6.6.1, with the potentials In_d, Ga_d_GW, Zn, O and H, at 450 eV, in a periodic amorphous cell of about 72 metal atoms, made self-consistent at the one k-point (¼, ¼, ¼). Each run begins with a rough one in PBEsol, which in a charged cell gives a BRMIX warning, as it starts from neutral atoms. Every run is a single point at a structure that r²SCAN relaxed in our DFT code, in a cell that a learned potential had quenched. A defect's structure is a minimum from a search about one site. It needn't be the lowest there, nor its charge the stable one. The cell has one defect for about 100 O, and a uniform background cancels any charge. Its O are matched to the perfect film's by the least movement, which also names any vacant site, and a distance from the defect is from the nearest of that site and its H. r²SCAN and LAK are meta-GGAs, and HSE06 is a screened hybrid. A shift is a core electron's binding energy, as XPS sees it, less its element's mean in the perfect cell. An initial-state shift has no hole, and is that of the depth of r²SCAN's 1s level, for the metals too. A shift with the hole comes from the cost in total energy of taking an electron from one atom's O 1s, In 3d, Ga 2p or Zn 2p shell and out of the cell, while the valence electrons relax, without spin, and the atoms and the other core electrons are held. That cost less the 1s level's depth is set against its mean over eight O, or two atoms of that metal, drawn at random from the perfect cell, and the difference is added to the initial-state shift. A defect's cell is aligned with the perfect one on the levels of the half of the atoms that lie furthest from the defect. The atoms described are any hydroxyl's O, the nearest metal to any H on metal and, where electrons are trapped, the nearby metal or pair of metals whose spheres gain most s electrons in r²SCAN. Beside an H, those must also match the metals that hold the electrons in our DFT code. If that leaves no O or no metal, the most changed one is added, which is that within 4 Å whose 1s level the defect moves most, up or down. In, Ga and Zn count as bonded to O within 2.65, 2.35 and 2.5 Å, and to H within 2.45, 2.2 and 2.25, and H to O within 1.3.", "film's_making": "The film is modelled by 8 cubic, periodic and stoichiometric cells of 168 atoms, with no surface and no hydrogen of their own. A learned potential cooled each from a melt, at 10 K/ps from 1,900 to 700 K, at no pressure. r²SCAN relaxed the cells to zero pressure, though a cube keeps a shear stress of about 1 GPa, and aged them: it put a vacancy (neutral, and +2) or a proton at each O, or a hydride beside each metal atom, relaxed, undid that and relaxed again, and kept any form that was over 0.04 eV lower with no O–O or metal–metal bond. A wider search can still find lower ones. A sputtered or ALD film isn't made so, and its structure may differ.", "known_errors": "An initial-state shift can have the wrong sign beside a defect: in our first 450 or so defects, r²SCAN's hole added 0.4 to 1.0 eV at a hydroxyl, and took 0.3 to 1.0 eV from a metal with trapped electrons, 0.2 ± 0.1 from a hydride's metal and 0.1 ± 0.2 from an O beside a vacancy. Beside a charged defect that was alone, with no free carriers, the shifts would be roughly 0.2 eV higher for each positive charge and lower for each negative one, which can be 100% of them, and that isn't added. The few drawn atoms leave the zero of the shifts with a hole unsure by about 0.04 eV, or 8% of a shift of 0.5 eV. In five defects' cells, a cutoff of 600 eV or four k-points moved r²SCAN's shifts by at most 0.01 eV, or 2% of their mean size. Between gases, such shifts were within about 5% of those of PySCF with all electrons, though each metal had only two or three gases. No larger cell was tried, and no second code has repeated a film.", "lab_check": "Against hydroxyls' measured O 1s shifts in eight crystalline hydroxides and oxyhydroxides, r²SCAN's were 14% (0.16 eV) off on average, mostly too small, which passes our bar of 25%. LAK's and HSE06's were 12% off. In amorphous InGaZnO₄, ZnGa₂O₄ and ZnAl₂O₄, seven separations of O 1s from a metal's line, less the same in that metal's own oxide, were 92% (0.23 eV) off in r²SCAN, which misses that bar, though the sources themselves scatter by 0.1 to 0.3 eV. The shifts of metal–metal bonds in GaSe and InSe had the right sign and were 33% too small, but are too few for a test. No shift at a vacancy or a hydride was checked.", "series": "XPS shifts: oxygen vacancies in amorphous InGaZnO₄", "cell": {"name": "cell 1, site 119", "atoms_with_no_defect": "In24 Ga24 Zn24 O96", "side_Å": 12.93, "film's_density_g/cm³": 5.84}, "charge": "0", "metals_about_the_vacant_site_in_the_perfect_film": "In2Ga", "atoms_within_4_Å_of_the_defect_or_described_below,_by_their_numbers_in_this_cell,_xyz_in_Å": "the vacant site: 0.00 0.00 0.00; In 18: 1.69 0.62 0.46; In 14: 0.18 -1.71 0.84; O 105: -0.46 -0.72 2.58; O 131: 0.30 1.60 -2.27; O 112: -1.47 -2.43 -0.12; O 99: 0.13 2.84 0.76; O 159: -2.23 1.85 -0.87; Ga 37: -1.66 2.40 0.80; In 12: 0.22 -0.38 -3.06; O 115: 0.57 -2.33 -2.14; O 88: 2.11 -2.47 0.33; O 80: 1.54 1.22 2.66; O 78: -1.84 -0.36 -2.87; Ga 35: -3.02 0.33 -1.66; O 82: 2.68 2.20 -0.69; O 142: -2.49 1.44 2.07; Ga 38: 2.10 1.83 -2.53; O 166: 2.31 0.04 -3.11; Ga 39: -0.87 -3.46 -1.55; O 117: 3.84 -0.01 0.75; Ga 26: 1.05 2.95 2.37; Ga 29: 2.26 -2.91 -1.48", "atoms": [{"line": "O 1s of atom 88", "is": "the most changed O within 4 Å", "neighbours_(and_how_many_O_each_metal_has)": "Ga at 1.87 Å (4 O), In at 2.07 Å (5 O), In at 2.13 Å (4 O)", "from_the_defect_Å": 3.26, "in_the_perfect_film": "Ga at 1.95 Å (4 O), In at 2.15 Å (5 O), In at 2.20 Å (5 O), In at 2.31 Å (5 O)", "moved_from_there_Å": 0.51, "initial-state_shift_in_r²SCAN_eV": -0.28, "of_which_the_change_from_the_perfect_film_eV": -0.97, "shift_with_the_hole_eV": {"r²SCAN": -0.44, "LAK": -0.46, "HSE06": -0.46}}, {"line": "In 3d of atom 18", "is": "a metal with a share of the trapped electrons", "neighbours": "O at 2.19, 2.25 and 2.28 Å; nearest metal In at 2.80 Å", "from_the_defect_Å": 1.86, "in_the_perfect_film": "O at 2.08, 2.09, 2.10, 2.16 and 2.31 Å; nearest metal Zn at 2.97 Å", "moved_from_there_Å": 0.48, "s_electrons_gained_in_r²SCAN": 0.22, "initial-state_shift_in_r²SCAN_eV": 0.4, "of_which_the_change_from_the_perfect_film_eV": 0.15, "shift_with_the_hole_eV": {"r²SCAN": -0.17, "LAK": -0.15, "HSE06": -0.23}}], "other_atoms_within_4_Å": {"columns": "the atom (and its neighbours), its distance from the defect in Å, its initial-state shift in r²SCAN, and the change in that from the perfect film, in eV", "rows": ["In 14 (4 O, was 5 O) 1.91 0.01 0.14", "O 105 (In2GaZn) 2.71 -0.32 -0.03", "O 131 (In2Ga) 2.80 -0.17 0.22", "O 112 (InGaZn) 2.84 -0.19 -0.10", "O 99 (Ga2Zn) 2.94 0.61 0.51", "O 159 (InGa2) 3.02 0.47 0.29", "Ga 37 (4 O) 3.03 0.38 0.53", "In 12 (5 O) 3.09 0.28 0.12", "O 115 (InGa2) 3.22 0.32 -0.17", "O 80 (InGa2) 3.30 0.16 -0.27", "O 78 (InGaZn) 3.43 0.06 0.00", "Ga 35 (4 O) 3.47 0.07 0.10", "O 82 (InGaZn2, was InGaZn) 3.53 0.18 0.37", "O 142 (InGaZn) 3.54 -0.10 0.14", "Ga 38 (4 O) 3.76 0.27 0.23", "O 166 (In2Ga) 3.87 -0.05 0.15", "Ga 39 (4 O) 3.89 -0.18 -0.04", "O 117 (In2Zn2) 3.91 0.08 0.01", "Ga 26 (4 O) 3.93 0.21 0.06", "Ga 29 (4 O) 3.97 -0.58 -0.45"]}, "initial-state_shifts_in_r²SCAN_of_the_cell's_95_O": {"mean_change_from_the_perfect_film_of_the_13_within_4_Å_eV": 0.01, "greatest_eV": {"here": 0.79, "at_the_same_sites_in_the_perfect_film": 0.9}, "number_over_+0.8_eV": {"here": 0, "at_the_same_sites_in_the_perfect_film": 1}}, "mean_seconds_for_one_hole_on_16_vCPUs,_with_the_last_two_starting_from_r²SCAN's_orbitals": {"the start in PBEsol": 315, "r²SCAN": 462, "LAK": 670, "HSE06": 3054}, "run_times": ["r²SCAN ground state, with core levels and field gradients, in VASP, 2 runs (167 to 168 atoms): 577 to 715 s each on 16 vCPUs (AMD EPYC).", "single points with a core hole in r²SCAN, then LAK, then HSE06, in VASP, 2 runs (167 atoms): 3,662 to 5,345 s each on 16 vCPUs (AMD EPYC, Intel Xeon).", "LAK ground state, with core levels and field gradients, in VASP (167 atoms): 1,128 s on 16 vCPUs (AMD EPYC).", "HSE06 ground state, with core levels and field gradients, in VASP (167 atoms): 3,245 s on 16 vCPUs (Intel Xeon)."]}